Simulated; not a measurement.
{"formula": "LiSiH6I", "space_group": "P1", "property": "effective masses", "method": {"name": "r²SCAN+rVV10 without spin–orbit coupling or phonons, as the bare bands' conductivity masses, averaged over each edge's carriers at 300 K", "program": "The DFT code and BoltzTraP2 26.3.1", "known_error": "We have no test on bands as narrow as its holes', whose masses depend strongly on the functional, and whose real carriers often hop as small polarons, while in our tests the electrons' masses of 12 semiconductors were 8% off HSE06's."}, "notes": ["A carrier's mass is the harmonic mean over directions.", "The distance to the next band is the least at one k-point, among the states within 0.1 eV of the edge.", "Spin–orbit coupling on its heavy atoms can change the masses markedly.", "Coordinates of k are in the reciprocal axes of the conventional cell.", "The remaining notes are on the crystal's structure and ground state.", "The gap in r²SCAN+rVV10 is typically 20 to 30% too narrow, by our tests.", "With spin–orbit coupling a gap in r²SCAN+rVV10 is usually too narrow, so it needn't be nearer the real one than the gap without."], "structure": {"cell": {"a": 4.624, "b": 4.59, "c": 8.011, "alpha": 89.42, "beta": 93.99, "gamma": 118.85}, "sites": [["Li", "1a", 0, 0, 0], ["Si", "1a", 0.499, 0.3426, 0.4677], ["H", "1a", 0.0348, 0.947, 0.7421], ["H", "1a", 0.1793, 0.0678, 0.3962], ["H", "1a", 0.4644, 0.6437, 0.4932], ["H", "1a", 0.5841, 0.2441, 0.6338], ["H", "1a", 0.7659, 0.4118, 0.3561], ["H", "1a", 0.8879, 0.9753, 0.7351], ["I", "1a", 0.3457, 0.6682, 0.0403]], "relaxed_in": "r²SCAN+rVV10", "starting_structure": "a calculated one from the Alexandria database"}, "values": {"electron_mass_mₑ": 0.57, "electron_masses_by_direction_mₑ": {"at 11° from [101]": 0.36, "at 16° from the normal to the ac plane": 0.67, "at 15° from [1−1−1]": 1.1}, "electron_mass_within_layers_mₑ": 0.67, "electron_density_of_states_mass_mₑ": 0.62, "effective_density_of_conduction_states_at_300_K_per_cm3": 1.2e+19, "conduction_bottom_at": "zone-boundary point k = (−0.5, 0.5, 0.5)", "distance_to_the_next_conduction_band_eV": 0.68, "hole_mass_mₑ": 9.9, "hole_masses_by_direction_mₑ": {"at 8° from [01−1]": 5.3, "at 24° from b": 15, "at 10° from the normal to the bc plane": 21}, "hole_mass_within_layers_mₑ": 15, "hole_density_of_states_mass_mₑ": 17, "effective_density_of_valence_states_at_300_K_per_cm3": 1.8e+21, "valence_top_at": "zone-boundary point k = (0.5, 0, 0)", "distance_to_the_next_valence_band_eV": 0.0}, "ground_state": {"method": "r²SCAN+rVV10", "program": "dft", "energy_above_hull_meV_per_atom": 24, "magnetic_order": "none"}, "run_times": {"this_property": ["r²SCAN+rVV10 single point with band energies, 5 runs (9 atoms, 75 k-points): from 3 s (bands at 320 k-points) to 9 s (bands at 269 k-points) on 16 vCPUs, summing to 35 s.", "BoltzTraP2, band interpolation and Boltzmann transport (9 atoms, 4 bands, 722 irreducible k-points): 14 s on 4 vCPUs (AMD EPYC).", "Together these used 10 vCPU-minutes."]}}